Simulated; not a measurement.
{"formula": "Sr2BN2H", "space_group": "Pnma", "property": "relaxed structure and formation energy", "method": {"name": "r²SCAN", "program": "dft", "known_error": "On compounds other than oxides and halides in our tests, it missed measured formation enthalpies by 0.06 eV per atom and volumes by 1.6% on average. Its competing phases and elements may have used any of our builds. Put on one zero, their energies agreed within 0.13 meV per atom in nine of ten, but about one magnetic run in fifty ended in another state."}, "notes": ["A learned potential took the relaxation's first steps, and DFT finished it. No distortion of lower symmetry was looked for, except any that an order of spins or orbitals brings, so the crystal may be unstable against one.", "The hull is built from a list of measured and predicted phases of these elements, in the same method. Most of those were relaxed by a learned potential and then loosely by DFT, which in a few left the potential's cell as it was.", "A label such as Sr1 counts that element's sites, in the structure's order.", "Our list of phases has no other structure of this formula, so none was compared.", "The gap in r²SCAN is typically 20 to 30% too narrow, by our tests."], "values": {"formation_energy_eV_per_atom": -1.148, "energy_above_hull_meV_per_atom": 0, "cohesive_energy_eV_per_atom": 4.76, "band_gap_eV": 3.37, "gap_is_direct": false, "least_direct_gap_eV": 3.4, "density_g_per_cm3": 3.62, "volume_Å3_per_atom": 16.45, "magnetic_order": "none", "dimensions_of_bonding": 3, "is_polar": false, "nearest_neighbours_Å": {"B–N": 1.33, "Sr–H": 2.5}, "neighbours": {"Sr1": "1 H at 2.55 Å and 5 N (2 at 2.59, 1 at 2.61 and 2 at 2.77 Å) [SrHN₅ octahedron, angles 85 to 99°]", "Sr2": "3 H (2 at 2.50 and 1 at 2.53 Å) and 3 N (1 at 2.55 and 2 at 2.76 Å) [2 more N at 3.54 Å]", "B": "2 N at 1.33 and 1.35 Å (175° apart)", "N1": "1 B at 1.35 Å and 5 Sr (1 at 2.61, 2 at 2.76 and 2 at 2.77 Å)", "N2": "1 B at 1.33 Å and 3 Sr (1 at 2.55 and 2 at 2.59 Å)", "H": "4 Sr (2 at 2.50, 1 at 2.53 and 1 at 2.55 Å)"}, "shortest_distances_of_other_pairs_Å": {"Sr–B": 2.92, "Sr–Sr": 3.8}, "lowest_mixture_of_other_formulas": [{"formula": "Sr3B2N4", "space_group": "P2_12_12_1", "share_of_atoms": 0.75, "formation_energy_eV_per_atom": -1.288, "structure_is_from": "OQMD"}, {"formula": "SrH2", "space_group": "Pnma", "share_of_atoms": 0.25, "formation_energy_eV_per_atom": -0.661, "structure_is_from": "the Materials Project"}], "energy_above_that_mixture_meV_per_atom": -17}, "structure": {"cell": {"a": 9.897, "b": 3.913, "c": 10.193}, "sites": [["Sr", "4c", 0.0275, 0.25, 0.1609], ["Sr", "4c", 0.1784, 0.25, 0.5176], ["B", "4c", 0.2272, 0.25, 0.8262], ["N", "4c", 0.1458, 0.25, 0.9323], ["N", "4c", 0.3165, 0.25, 0.7287], ["H", "4c", 0.4535, 0.25, 0.0999]], "relaxed_in": "r²SCAN", "before_relaxation": {"source": "a guess, made by putting other elements into another crystal's structure, and relaxing or resizing it with learned potentials", "space_group": "Pnma", "cell": {"a": 9.906, "b": 3.928, "c": 10.217}, "sites": [["Sr", "4c", 0.027, 0.25, 0.1617], ["Sr", "4c", 0.178, 0.25, 0.5218], ["B", "4c", 0.2289, 0.25, 0.829], ["N", "4c", 0.147, 0.25, 0.9345], ["N", "4c", 0.3174, 0.25, 0.7313], ["H", "4c", 0.4546, 0.25, 0.0988]]}}, "notes_on_the_results": {"notes": ["Through its 5 N and 1 H, Sr1 shares edges with 7 Sr, and corners with 5 Sr (Sr–H/N–Sr 102 to 178°). Through its 3 N and 3 H, Sr2 shares edges with 7 Sr, and corners with 5 Sr (Sr–H/N–Sr 102 to 178°). That count leaves out B.", "The formation energy is relative to fcc Sr (ferromagnetic in r²SCAN, unlike the real metal; the moments lower that metal by about 8 meV per Sr atom), α-rhombohedral B, N₂ molecules and H₂ molecules.", "The relaxed crystal is itself among the listed phases, one built by analogy with a form of Sr₂BN₂F.", "No moments survive from a start with parallel spins.", "The band gap is indirect, from Γ to the zone-boundary point k = (0, 0.5, 0.5). The least direct gap lies at Γ. Here k is in the reciprocal axes of the conventional cell."]}, "run_times": {"relaxation_and_ground_state": ["The learned potential PET-MAD, first guess at the structure, which DFT may not use (24 atoms): 10 s on 4 vCPUs (AMD EPYC).", "r²SCAN single point, 2 runs (24 atoms): 20 s (24 k-points, spin-polarised) and 40 s (96 k-points) on 4 vCPUs (Intel Xeon).", "r²SCAN relaxation (24 atoms, 24 k-points, 5 steps): 9 s on 16 vCPUs (AMD EPYC).", "r²SCAN single point with band energies (24 atoms, 24 k-points, bands at 62 k-points): 11 s on 16 vCPUs (Intel Xeon).", "r²SCAN single point with band energies (24 atoms, 24 k-points, bands at 18 k-points): 31 s on 4 vCPUs (Intel Xeon).", "Together these used 12 vCPU-minutes."]}}